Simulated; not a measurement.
{"formula": "Y6PN2S3", "space_group": "C2/m", "property": "electric field gradients and quadrupole couplings", "method": {"name": "r²SCAN", "program": "dft", "known_error": "In our tests on 74 crystals, 83 quadrupole couplings of various elements lay typically 10% from the measured ones, and within 25% four times in five, though small ones can be far off."}, "notes": ["The gradients are for atoms at rest. Vzz is the tensor's principal value of largest size. A coupling is the size of eQVzz/h, for the isotope's tabulated quadrupole moment Q (Stone, IAEA, INDC(NDS)-0833, 2021). A site's number counts its element's sites in the structure's order."], "caution": "Some of these results are doubtful; see the notes after them.", "values": {"sites": {"Y1": {"Vzz_1e21_V_per_m2": -3.98, "asymmetry": 0.03}, "Y2": {"Vzz_1e21_V_per_m2": -1.23, "asymmetry": 0.99}, "Y3": {"Vzz_1e21_V_per_m2": 3.94, "asymmetry": 0.36}, "P": {"Vzz_1e21_V_per_m2": -0.69, "asymmetry": 0.54}, "N": {"Vzz_1e21_V_per_m2": -0.69, "asymmetry": 0.17, "Vzz_axis": "towards a neighbouring Y", "isotope": "14N", "quadrupole_coupling_size_MHz": 0.342, "highest_NQR_line_MHz": 0.271}, "S1": {"Vzz_1e21_V_per_m2": 2.21, "asymmetry": 0.39, "isotope": "33S", "quadrupole_coupling_size_MHz": 3.71, "highest_NQR_line_MHz": 1.9}, "S2": {"Vzz_1e21_V_per_m2": 1.51, "asymmetry": 0.33, "isotope": "33S", "quadrupole_coupling_size_MHz": 2.54, "highest_NQR_line_MHz": 1.29}}}, "structure": {"cell": {"a": 16.621, "b": 3.74, "c": 7.684, "beta": 104.85}, "sites": [["Y", "4i", 0.1691, 0, 0.1184], ["Y", "4i", 0.1779, 0, 0.5625], ["Y", "4i", 0.4846, 0, 0.7432], ["P", "2a", 0, 0, 0], ["N", "4i", 0.329, 0, 0.6614], ["S", "2c", 0, 0, 0.5], ["S", "4i", 0.3364, 0, 0.1686]], "relaxed_in": "r²SCAN", "starting_structure": "a calculated one from the Alexandria database"}, "ground_state": {"method": "r²SCAN", "program": "dft", "energy_above_hull_meV_per_atom": 65, "magnetic_order": "none"}, "notes_on_the_results": {"notes": ["By Löwdin's projections, N's p orbital along the axis of Vzz holds 1.43 electrons, and the two across it 1.41 each on average. These counts move charge from anions to cations, so they compare only between sites with like neighbours, and to about 0.03 electron. In our tests an imbalance of under 0.2 electron followed the gradient poorly.", "At Y1, Y2, Y3, P, S1 and S2, a coarser mesh of k-points may change the gradient by up to a quarter, or by 0.04 × 10²¹ V/m² where it is small.", "Where the asymmetry is near 1, Vzz's sign and axis say little."]}, "run_times": {"this_property": ["r²SCAN single point with electric field gradients, 2 runs (12 atoms): 9 s (450 k-points) and 30 s (972 k-points) on 16 vCPUs.", "r²SCAN single point (12 atoms, 450 k-points): 16 s on 16 vCPUs (AMD EPYC).", "Together these used 15 vCPU-minutes."]}}